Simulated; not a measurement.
{"formula": "Ca2MnSbO6", "space_group": "P2_1/m", "property": "vacancy", "of": {"defect": "O vacancy", "site": ["O", "2e", 0.9194, 0.25, 0.9653], "charge": 0}, "method": {"name": "r²SCAN+U (U = 1.7 eV on Mn) supercell, relaxed in a fixed cell", "program": "dft", "known_error": ""}, "notes": ["It is in an antiferromagnetic supercell of 80 atoms that repeats every 9.5 Å.", "With a U, the energy of elemental O has a shift that is fitted to measured formation enthalpies.", "In the compound the chemical potential of O is at most its element's, and wherever it is lower, the vacancy costs less by as much.", "Only the neutral defect was calculated, though in a crystal with a gap a charged one may cost less.", "An element's sites are numbered in the order in which the structure lists them.", "The values leave out spin–orbit coupling.", "The remaining notes are on the crystal's structure and ground state.", "A real form can lie above another if it is made at high pressure or temperature. DFT can also misrank two forms, as r²SCAN puts rutile above anatase, and hcp Co above bcc.", "In our tests on oxides, the gap in r²SCAN with a U missed measured ones by 0.5 eV on average, and was about as often too wide as too narrow.", "r²SCAN+U can choose the wrong magnetic order, or give one to a crystal that really has none."], "values": {"formation_energy_with_its_atom_put_in_its_element_eV": 3.13, "element_as": "O₂'s fitted energy", "change_of_net_moment_muB": 2.0}, "structure": {"cell": {"a": 5.525, "b": 7.615, "c": 5.613, "beta": 93.96}, "sites": [["Ca", "2e", 0.0205, 0.25, 0.56], ["Ca", "2e", 0.5081, 0.25, 0.0388], ["Mn", "2a", 0, 0, 0], ["Sb", "2d", 0.5, 0, 0.5], ["O", "2e", 0.6018, 0.25, 0.4625], ["O", "2e", 0.9194, 0.25, 0.9653], ["O", "4f", 0.1977, 0.0473, 0.2966], ["O", "4f", 0.32, 0.0497, 0.7787]], "relaxed_in": "r²SCAN+U (U = 1.7 eV on Mn)", "starting_structure": "a calculated one from the Materials Project"}, "ground_state": {"method": "r²SCAN+U", "program": "dft", "energy_above_hull_meV_per_atom": 14, "magnetic_order": "antiferromagnetic"}, "notes_on_the_results": {"notes": ["Of the sites that DFT relaxed, the cheapest is O2.", "Relaxing moves the nearest atoms: 2 Mn by 0.15 Å outwards; 1 Ca by 0.37 Å outwards. The only distance that shortens by 0.4 Å or more, to under 3.6 Å, is Ca–O, from 3.25 to 2.84 Å.", "The crystal's gap in r²SCAN+U is 0.98 eV, and the vacancy leaves 2.0 electrons in it, about 0.6 eV above the valence band. Further filled levels lie up to about 0.2 eV above the valence band.", "Taken as a simple anion's, the vacancy frees two electrons. A U can hold them on single atoms, so relaxations were started with them on chosen atoms, and with none chosen. In the lowest, they go mainly to 2 Mn at 2.0 Å from the empty site. The moment within those atoms' spheres is 3.9 μB, against 3.4 in the crystal. Every start ended in that state. Other placements may be lower.", "A learned potential (PET-OMat) gave DFT its first guesses, and found no other low minimum by pushing the atoms around this vacancy. Also relaxed: O4 from its first guess, 0.69 eV higher (its largest move is Sb's 0.16 Å and its highest filled level lies about 0.3 eV above the valence band); O3, 0.82 eV higher (its largest move is O's 0.25 Å and its highest filled level lies about 0.9 eV above the valence band); O4 from a pushed guess, 0.83 eV higher (its largest move is O's 1.08 Å, its shortest new contact is Ca–O at 2.37 Å and its highest filled level lies about 0.8 eV above the valence band); O1, 1.28 eV higher.", "The remaining notes are on the crystal's structure and ground state.", "Another structure of this formula, one from the Materials Project in space group P-1, lies 13 meV per atom below the crystal."]}, "run_times": {"this_property": ["The learned potential PET-OMat, relaxations of a supercell with a vacancy (79 atoms, 4 defect positions): 83 s on 16 vCPUs (AMD EPYC).", "r²SCAN+U relaxation in a fixed cell, 14 runs (12 k-points, spin-polarised): from 2.0 min (79 atoms, 5 steps) to 8.1 min (79 atoms, 13 steps) on 16 vCPUs, summing to 51 min.", "r²SCAN+U single point, 3 runs (spin-polarised): from 16 s (40 atoms, 24 k-points) to 2.6 min (79 atoms, 45 k-points) on 16 vCPUs (Intel Xeon), summing to 3.5 min.", "Together these used 15 vCPU-hours.", "Its runs, timed or not, include those on the perfect crystal, but not any shared ones behind its element's energy."]}}